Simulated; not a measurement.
{"formula": "Sr3In2O5F2", "space_group": "I4/mmm", "property": "relaxed structure and formation energy", "method": {"name": "r²SCAN", "program": "dft", "known_error": "On oxides and halides in our tests, it missed measured formation enthalpies by 0.07 eV per atom and volumes by 1% on average. Its competing phases and elements may have used any of our builds. Put on one zero, their energies agreed within 0.13 meV per atom in nine of ten, but about one magnetic run in fifty ended in another state."}, "notes": ["A learned potential took the relaxation's first steps, and DFT finished it. No distortion of lower symmetry was looked for, except any that an order of spins or orbitals brings, so the crystal may be unstable against one.", "The hull is built from a list of measured and predicted phases of these elements, in the same method. Most of those were relaxed by a learned potential and then loosely by DFT, which in a few left the potential's cell as it was.", "A label such as Sr1 counts that element's sites, in the structure's order.", "Our list of phases has no other structure of this formula, so none was compared.", "The gap of an oxide of Zn, Cd, In or tetravalent Sn in r²SCAN is often half the real one."], "structure": {"cell": {"a": 4.146, "c": 21.569}, "sites": [["Sr", "2a", 0, 0, 0], ["Sr", "4e", 0, 0, 0.1762], ["In", "4e", 0, 0, 0.4036], ["O", "2b", 0, 0, 0.5], ["O", "8g", 0, 0.5, 0.1089], ["F", "4e", 0, 0, 0.2893]], "relaxed_in": "r²SCAN", "before_relaxation": {"source": "a guess, made by putting other elements into a known structure and scaling its cell", "space_group": "I4/mmm", "cell": {"a": 4.173, "c": 22.777}, "sites": [["Sr", "2a", 0, 0, 0], ["Sr", "4e", 0, 0, 0.1762], ["In", "4e", 0, 0, 0.4089], ["O", "2b", 0, 0, 0.5], ["O", "8g", 0, 0.5, 0.1037], ["F", "4e", 0, 0, 0.2949]]}}, "values": {"formation_energy_eV_per_atom": -2.756, "energy_above_hull_meV_per_atom": 108, "cohesive_energy_eV_per_atom": 4.93, "band_gap_eV": 2.39, "gap_is_direct": false, "least_direct_gap_eV": 3.61, "density_g_per_cm3": 5.47, "volume_Å3_per_atom": 15.45, "magnetic_order": "none", "dimensions_of_bonding": 3, "is_polar": false, "nearest_neighbours_Å": {"In–O": 2.08, "Sr–F": 2.44, "Sr–O": 2.53}, "neighbours": {"Sr1": "12 O (4 at 2.93 and 8 at 3.13 Å) [SrO₁₂ cuboctahedron]", "Sr2": "5 F (1 at 2.44 and 4 at 3.02 Å) and 4 O at 2.53 Å", "In": "5 O (1 at 2.08 and 4 at 2.09 Å) and 1 F at 2.46 Å [InO₅ square pyramid]", "O1": "2 In at 2.08 Å (180° apart) and 4 Sr at 2.93 Å", "O2": "2 In at 2.09 Å (165° apart) and 4 Sr (2 at 2.53 and 2 at 3.13 Å)", "F": "5 Sr (1 at 2.44 and 4 at 3.02 Å) and 1 In at 2.46 Å"}, "shortest_distances_of_other_pairs_Å": {"Sr–In": 3.4, "Sr–Sr": 3.8}, "lowest_mixture_of_other_formulas": [{"formula": "SrIn2O4", "space_group": "Pnma", "share_of_atoms": 0.583, "formation_energy_eV_per_atom": -2.242, "structure_is_from": "the Materials Project"}, {"formula": "SrF2", "space_group": "Fm-3m", "share_of_atoms": 0.25, "formation_energy_eV_per_atom": -4.24, "structure_is_from": "the Materials Project"}, {"formula": "SrO", "space_group": "Fm-3m", "share_of_atoms": 0.167, "formation_energy_eV_per_atom": -2.976, "structure_is_from": "the Materials Project"}], "energy_above_that_mixture_meV_per_atom": 108}, "notes_on_the_results": {"notes": ["Through its 12 O, Sr1 shares faces with 6 Sr and 8 In, and corners with 12 Sr. Through its 4 O and 5 F, Sr2 shares faces with 5 Sr and 4 In, edges with 4 Sr, and corners with 8 Sr and 1 In. Through its 5 O and 1 F, In shares faces with 8 Sr, and corners with 1 Sr and 5 In (In–O–In 165 to 180°).", "The formation energy is relative to fcc Sr (ferromagnetic in r²SCAN, unlike the real metal; the moments lower that metal by about 8 meV per Sr atom), tetragonal In, O₂ molecules and F₂ molecules.", "No moments survive from a start with parallel spins.", "The band gap is indirect, from the zone-boundary point k = (0.5, 0.5, 0) to Γ. The least direct gap lies at Γ. Here k is in the reciprocal axes of the conventional cell."]}, "run_times": {"relaxation_and_ground_state": ["The learned potential PET-MAD, first guess at the structure, which DFT may not use (12 atoms): 14 s on 4 vCPUs (AMD EPYC).", "r²SCAN single point, 2 runs (12 atoms): 13 s (64 k-points, spin-polarised) and 15 s (243 k-points) on 4 vCPUs (AMD EPYC).", "r²SCAN relaxation (12 atoms, 64 k-points, 7 steps): 14 s on 4 vCPUs (AMD EPYC).", "r²SCAN single point with band energies, 2 runs (12 atoms, 64 k-points): 7 s (bands at 14 k-points) and 14 s (bands at 52 k-points) on 4 vCPUs (AMD EPYC).", "Together these used 5.1 vCPU-minutes."]}}